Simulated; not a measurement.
{"formula": "C12H18O7", "space_group": "P-1", "property": "Bader charges", "method": {"name": "r²SCAN+rVV10, with Bader's analysis of the density", "program": "our DFT code", "known_error": "In our tests on over 100 crystals, our DFT code's and VASP's mean charges of an element differed by 0.01 e in the median, and by about 0.3 e at most, in perchlorates, where our DFT code's match a calculation with all the electrons."}, "notes": ["Sites are numbered by element in the order of the structure's list, and are given only where an element's atoms differ by 0.05 e or more.", "A Bader charge is not an oxidation state: in a salt it's usually smaller, and in an alloy it also counts how the atoms share the space.", "Our own script averages the atoms' charges, and gives any maximum of the density on a bond between two like atoms of a non-metal or metalloid to those atoms.", "The remaining notes are on the crystal's structure and ground state.", "In a crystal of molecules, the gap in r²SCAN+rVV10 was typically 35 to 45% narrower than by G₀W₀ in our tests."], "values": {"mean_charges_e": {"C": 0.62, "H": 0.05, "O": -1.19}, "charges_of_unlike_sites_e": {"C1": 0.06, "C2": -0.03, "C3": 0.4, "C4": -0.02, "C5": 1.62, "C6": 1.66, "C7": 1.67, "C8": 1.62, "C9": -0.02, "C10": 0.42, "C11": -0.03, "C12": 0.06, "H1": 0.03, "H2": 0.06, "H3": 0.02, "H4": 0.1, "H5": 0.05, "H6": 0.06, "H7": 0.05, "H8": 0.03, "H9": 0.05, "H10": 0.05, "H11": 0.05, "H12": 0.06, "H13": 0.06, "H14": 0.06, "H15": 0.08, "H16": 0.02, "H17": 0.06, "H18": 0.02, "O1": -1.2, "O2": -1.23, "O3": -1.15, "O4": -1.16, "O5": -1.15, "O6": -1.23, "O7": -1.21}, "mean_basin_volumes_Å3": {"C": 7.4, "H": 6.5, "O": 15.7}}, "structure": {"cell": {"a": 7.75, "b": 9.447, "c": 9.807, "alpha": 71.11, "beta": 73, "gamma": 88.83}, "sites": [["C", "2i", 0.0059, 0.1577, 0.2008], ["C", "2i", 0.0967, 0.7262, 0.8884], ["C", "2i", 0.1128, 0.3833, 0.6085], ["C", "2i", 0.1244, 0.9521, 0.6555], ["C", "2i", 0.113, 0.0697, 0.1037], ["C", "2i", 0.1377, 0.2366, 0.2473], ["C", "2i", 0.369, 0.3708, 0.6953], ["C", "2i", 0.3768, 0.1226, 0.88], ["C", "2i", 0.3754, 0.785, 0.3622], ["C", "2i", 0.4044, 0.2126, 0.3188], ["C", "2i", 0.4055, 0.6668, 0.1598], ["C", "2i", 0.4932, 0.2612, 0.7635], ["H", "2i", -0.0043, 0.3528, 0.0098], ["H", "2i", 0.0063, 0.3015, 0.6239], ["H", "2i", 0.0517, 0.037, 0.5941], ["H", "2i", 0.0608, 0.4602, 0.6702], ["H", "2i", 0.1712, 0.6634, 0.8172], ["H", "2i", 0.1913, 0.7836, 0.9201], ["H", "2i", 0.1743, 0.4449, 0.4886], ["H", "2i", 0.1972, 0.891, 0.5821], ["H", "2i", 0.2208, 1.0092, 0.6859], ["H", "2i", 0.2853, 0.8626, 0.315], ["H", "2i", 0.2971, 0.6864, 0.4515], ["H", "2i", 0.3438, 0.2332, 0.4251], ["H", "2i", 0.3169, 0.7458, 0.1123], ["H", "2i", 0.3244, 0.566, 0.2424], ["H", "2i", 0.4672, 0.3178, 0.2314], ["H", "2i", 0.4493, 0.8414, 0.4117], ["H", "2i", 0.5029, 0.1296, 0.3294], ["H", "2i", 0.5003, 0.3656, 0.93], ["O", "2i", 0.0883, 0.9388, 0.1253], ["O", "2i", 0.1232, 0.3594, 0.2605], ["O", "2i", 0.2452, 0.2963, 0.6682], ["O", "2i", 0.2437, 0.1675, 0.9829], ["O", "2i", 0.2686, 0.149, 0.2768], ["O", "2i", 0.3814, 0.505, 0.6676], ["O", "2i", 0.3978, -0.0046, 0.8857]], "relaxed_in": "r²SCAN+rVV10", "starting_structure": "a measured one from the Crystallography Open Database"}, "ground_state": {"method": "r²SCAN+rVV10", "program": "our DFT code", "energy_above_hull_meV_per_atom": 182, "magnetic_order": "none"}, "notes_on_the_results": {"notes": ["The basins leave out 2% of the cell, where the density is under 0.001 electrons per bohr³.", "The remaining notes are on the crystal's structure and ground state.", "Its volume ends 8% smaller than in the measured structure from which it began. The calculation leaves out thermal and zero-point expansion."]}, "run_times": {"this_property": ["Our DFT code, r²SCAN+rVV10 single point with Bader charges (74 atoms, 72 k-points): 92 s on 16 vCPUs (Intel Xeon)."]}}